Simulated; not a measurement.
{"formula": "BiInSn2Te4", "space_group": "I-4m2", "property": "band gap", "method": {"name": "HSE06, without phonons or spin–orbit coupling, but for the values that name the coupling", "program": "dft", "known_error": "In our tests HSE06 closed several narrow gaps, of up to 0.3 eV, and an optical one of 0.75 eV. A zero can also be false where the real crystal has a lower symmetry."}, "notes": ["The calculation keeps the crystal's symmetry, so it could miss a gap that needs orbitals or charges to order, or atoms to pair."], "values": {"band_gap_eV": 0.0, "band_gap_with_spin_orbit_eV": 0.0}, "structure": {"cell": {"a": 6.342, "c": 12.64}, "sites": [["Bi", "2a", 0, 0, 0], ["In", "2c", 0, 0.5, 0.25], ["Sn", "2b", 0, 0, 0.5], ["Sn", "2d", 0, 0.5, 0.75], ["Te", "4e", 0, 0, 0.2499], ["Te", "4f", 0, 0.5, 0.5009]], "relaxed_in": "r²SCAN+rVV10", "starting_structure": "a calculated one from the Alexandria database"}, "ground_state": {"method": "r²SCAN+rVV10", "program": "dft", "energy_above_hull_meV_per_atom": 48, "band_gap_eV": 0.0, "band_gap_with_spin_orbit_eV": 0.0, "magnetic_order": "none"}, "notes_on_the_results": {"notes": ["The valence and conduction bands overlap, by at least 0.43 eV.", "When HSE06 is made self-consistent with spin–orbit coupling, any gap is still under 0.05 eV.", "The remaining notes are on the crystal's structure and ground state.", "Spin–orbit coupling takes the ground state's density of states at the Fermi level from 0.21 to 0.07 per eV per atom."]}, "run_times": {"this_property": ["HSE06 single point with band energies (8 atoms, 75 k-points, bands at 13 k-points): 78 s on 16 vCPUs (AMD EPYC).", "HSE06+SOC single point with band energies (8 atoms, 75 k-points, bands at 5 k-points): 2.5 min on 32 vCPUs (AMD EPYC).", "Together these used 1.7 vCPU-hours."]}}